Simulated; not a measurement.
{"formula": "Ca2FeAlAsO3", "space_group": "P4/nmm", "property": "orbital make-up of the electronic states", "method": {"name": "r²SCAN, with Löwdin's projections of the states", "program": "our DFT code", "known_error": "In our tests on 61 crystals, our DFT code and VASP agreed within 0.05 eV on a centre and 1 point on a share nine times in ten, but another choice of orbitals often changes a share by 10 to 60% of itself, and typically moves a centre by 0.1 eV, or by 0.3 for an early metal's d and 0.7 for a metal's p."}, "notes": ["Our DFT code projects the states on free atoms' orbitals, made orthogonal by Löwdin's method, and our own script averages over energy, so counts and shares are approximate.", "A shell's centre is the mean energy of the middle 80% of its filled states, over all its element's atoms, and its marks are the means around their 10% and 90% points. Its count includes its share of the bonds, so a formally empty shell has one too.", "What a shell has below the lowest energy that is counted, as in the 2s bands of N, O and F, is left out, so its count can be short.", "Energies are from the Fermi level, and states are counted down to −12 eV, or −17 for As 4s. A shell may have gaps between its marks, so its centre is a mean and needn't be a level. Weight in a distant band can pull a mark far out, and the centre too.", "Densities of states are of both spins, and are converged to about 5%, except beside narrow peaks and in dips. Those at the Fermi level are averaged over about 0.1 eV, so beside a steep edge they take in its tail.", "The rest of the states lies in shells that aren't named, such as most elements' outer s, or in no orbital, as between the atoms. Most metals' empty p shells aren't projected on, so their neighbours' counts and shares take in part of that weight.", "The empty d shell of Ca is projected on for the shares, and not for the counts.", "The d shell of Ca is wide enough to take in part of the neighbours' states, so its weight at the Fermi level can be too high.", "The remaining notes are on the crystal's structure and ground state.", "In square sheets of Fe in tetrahedra, r²SCAN gives moments that are too large, and often a gap. Real crystals with such sheets are mostly metals, with smaller moments or, as in FeSe and LiFeAs, no magnetic order.", "r²SCAN can give a metal moments that are too large, or that the real one lacks, and can choose the wrong order."], "caution": "The crystal's structure or ground state is in some doubt; see the notes after the results.", "structure": {"origin_choice": 2, "cell": {"a": 3.7, "c": 15.618}, "sites": [["Ca", "2c", 0.25, 0.25, 0.2051], ["Ca", "2c", 0.25, 0.25, 0.4202], ["Fe", "2a", 0.75, 0.25, 0], ["Al", "2c", 0.25, 0.25, 0.6794], ["As", "2c", 0.25, 0.25, 0.8987], ["O", "2c", 0.25, 0.25, 0.5646], ["O", "4f", 0.75, 0.25, 0.3001]], "relaxed_in": "r²SCAN", "starting_structure": "a calculated one from the Materials Cloud three-dimensional crystals database, as copied in the data set Massive Atomic Diversity"}, "values": {"filled_shells": {"Fe 3d": {"electrons_per_atom": 6.7, "centre_eV": -3.21, "lower_mark_eV": -5.1, "upper_mark_eV": -1.1}, "Al 3p": {"electrons_per_atom": 0.7, "centre_eV": -6.28, "lower_mark_eV": -7.9, "upper_mark_eV": -4.4}, "As 4s": {"electrons_per_atom": 1.7, "centre_eV": -11.76, "lower_mark_eV": -12.5, "upper_mark_eV": -7.9}, "As 4p": {"electrons_per_atom": 4.3, "centre_eV": -3.63, "lower_mark_eV": -5.7, "upper_mark_eV": -1.3}, "O 2p": {"electrons_per_atom": 5.3, "centre_eV": -4.77, "lower_mark_eV": -7.1, "upper_mark_eV": -3.3}}, "states_at_the_fermi_level_per_eV_per_atom": 0.092, "mean_states_per_eV_per_atom_in_ranges_from_the_fermi_level": {"−1.5 to 0 eV": 0.16, "−0.3 to 0 eV": 0.056, "0 to 0.3 eV": 0.2, "0 to 1.5 eV": 0.26}, "shares_at_the_fermi_level_percent": {"Fe 3d": 60, "As 4p": 21, "Ca 3d": 7, "O 2p": 2, "Al 3p": 1, "As 4s": 1, "the rest": 9}, "states_at_the_fermi_level_per_eV_per_atom_of_its_element": {"Ca 3d": 0.027, "Fe 3d": 0.44, "Al 3p": 0.005, "As 4s": 0.004, "As 4p": 0.15, "O 2p": 0.005}}, "ground_state": {"method": "r²SCAN", "program": "our DFT code", "energy_above_hull_meV_per_atom": 0, "magnetic_order": "antiferromagnetic"}, "notes_on_the_results": {"notes": ["Within 1.5 eV of the Fermi level the density of states, per eV and atom and averaged over about 0.1 eV, is highest (0.48) at +1.15 eV. Within 1.5 eV of the Fermi level it is lowest (0.052) at −0.25 eV.", "The remaining notes are on the crystal's structure and ground state.", "In its magnetic order, a distortion strains the crystal by up to 1.0% and shifts atoms by up to 0.09 Å, which is averaged out in the structure that is given."]}, "run_times": {"this_property": ["Our DFT code, r²SCAN single point with density of states, 2 runs (32 atoms, 150 k-points, 810-point k-mesh for the density of states, spin-polarised): 4.7 to 6.3 min each on 16 vCPUs (AMD EPYC).", "Of these, the runs added for the analysis of the shells used 74 vCPU-minutes.", "Of these, the runs added for the analysis of the Fermi level used 1.7 vCPU-hours."]}}